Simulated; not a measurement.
{"formula": "CrBON", "space_group": "Pmc2_1", "property": "refractive index and optical absorption", "method": {"name": "r²SCAN by independent particles, moved to HSE06's gap, without excitons, local fields, phonons or spin–orbit coupling", "program": "dft", "known_error": "We have no test on magnets, and in our tests on 54 other crystals with direct gaps over 1.2 eV, it missed the refractive index measured below the gap by 3% on average."}, "notes": ["The onsets share the error of HSE06's gap. In our tests on 44 magnetic insulators of 3d metals, HSE06 missed the measured gap, mostly an edge of absorption, by 0.7 eV on average, and was usually too wide.", "The remaining notes are on the crystal's structure and ground state.", "r²SCAN can choose the wrong magnetic order, or give one to a crystal that really has none."], "caution": "Some of these results are doubtful; see the notes after them.", "structure": {"cell": {"a": 2.653, "b": 5.465, "c": 4.601}, "sites": [["Cr", "2a", 0, 0.1144, 0], ["B", "2b", 0.5, 0.3907, 0.4247], ["O", "2a", 0, 0.255, 0.5251], ["N", "2b", 0.5, 0.3708, 0.0893]], "relaxed_in": "r²SCAN", "starting_structure": "a calculated one from the Open Quantum Materials Database"}, "values": {"refractive_index_at_long_wavelengths": 2.74, "electronic_permittivity": 7.51, "refractive_index_at_589_nm": 3.1, "refractive_index_at_589_nm_by_polarisation": {"along a": 3.24, "along b": 2.79, "along c": 3.24}, "birefringence_at_long_wavelengths": 0.276, "birefringence_at_589_nm": 0.452, "abbe_number": null, "onset_of_direct_absorption_at_1_per_μm_eV": 2.43, "onset_above_band_gap_eV": 0.25, "onset_of_direct_absorption_at_10_per_μm_eV": 2.47, "direct_absorption_at_589_nm_per_μm": 0, "efficiency_of_an_ideal_solar_cell_0.5_μm_thick_by_direct_absorption_percent": 12.3}, "ground_state": {"method": "r²SCAN", "program": "dft", "energy_above_hull_meV_per_atom": 549, "magnetic_order": "antiferromagnetic"}, "notes_on_the_results": {"notes": ["Every transition is moved up by 1.36 eV, which makes the least direct gap 2.43 eV, as in HSE06. The band gap in HSE06 is 2.18 eV, and without phonons nothing is absorbed between the two.", "The transition across r²SCAN's least direct gap is weak: its Kane energy 2|p|²/m is 0.13 eV, as a mean over polarisations (0.03 along a, 0.03 along b and 0.32 along c). That is summed over the 2 transitions within about 0.03 eV of the lowest. No transition at that point up to 3.0 eV higher has a mean Kane energy of 1 eV. But absorption is strong just above that gap, so the transition across the least direct gap doesn't describe the edge.", "The polarisations' onsets lie close together: their spread, from where one reaches 1 per μm to where all do, is 0.01 eV.", "Up to 9 eV, the mean ε₂, smoothed, has peaks of 5.2 at 2.6 eV, 6.2 at 3.4 eV, 9.2 at 5.1 eV and 8.9 at 5.8 eV.", "The mean index rises by 0.6074 from 656 to 486 nm, for an Abbe number of 3.5, which doesn't count, since the crystal absorbs at or near those wavelengths.", "Sunlight (AM1.5G) offers 10.9 mA/cm² above the band gap of 2.18 eV, of which a film 500 nm thick on a mirror, with no reflection at its front, absorbs 7.1 by direct transitions. With only the radiative loss of a perfect absorber with that gap, a film's efficiency would be 12.3%. That is as uncertain as the absorption near the edge.", "The shift exceeds the gap that it corrects, so the strength of the absorption near the edge is uncertain. Where that absorption is strong, the index is uncertain too, even at long wavelengths. In a magnet one shift for all transitions is crude, and those within an ion's own shell, which colour many such crystals, are missing.", "The remaining notes are on the crystal's structure and ground state.", "Another structure of this formula, one from OQMD in space group Pmc2_1 too but with its atoms arranged differently, lies 227 meV per atom below the crystal.", "Without a U, the gap in r²SCAN of a compound with moments on an open d shell can be several times too narrow."]}, "run_times": {"this_property": ["HSE06 single point with band energies (16 atoms, 64 k-points, bands at 4 k-points, spin-polarised): 36 s on 16 vCPUs (AMD EPYC).", "r²SCAN single point with independent-particle optics, 2 runs (16 atoms, 294 k-points, spin-polarised): 24 s (1 k-point for the optics, 40 empty bands) and 4.0 min (56 empty bands) on 16 vCPUs (AMD EPYC).", "Together these used 81 vCPU-minutes."]}}